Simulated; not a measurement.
{"material": "amorphous SiO₂/largely crystalline HfO₂ with an oxide layer of 75% Dy and 25% Al", "family": "dipole layers between amorphous silica and largely crystalline hafnia", "design": {"dopant": "Dy", "codopant": "Al", "share": 25}, "added_cations_1e14_per_cm2": {"Al": 1.81, "Dy": 5.44}, "method": "Learned potentials made this structure. NEP89 quenched the two films, and PET-MAD relaxed them, and then, with every mass set to 25 u, melted the middle of the stack at 5000 K, held it at 3200 K for 4.5 ps, cooled it to 1400 K in 9 ps and then to 100 K, and relaxed it. r²SCAN in our DFT code at 500 eV (PAW, Γ point, dipole correction) then relaxed it for up to 12 steps, towards 0.12 eV/Å. Atoms tagged 0 stayed where the potentials put them, and those tagged 2 moved as one body. The undoped stacks' and crystalline oxides' values were calculated beforehand in our DFT code, with the same PAW files. A threshold shift is the vacuum step of a blank, which is the same stack with a layer of HfO₂, less this stack's. The learned potential is poor for open 4f shells, so it melted Y in place of Dy, and only the DFT relaxation tells the two apart. There Dy is trivalent, with its 4f electrons held in the core, so their levels are left out of the gap.", "check_against_measurements": "This method missed its check: for six elements, differences between mean shifts were 0.32 V off, where 0.25 was allowed and predicting no change gives 0.44. That supports a large change's direction, and not its size. The other quantities are unchecked. Measured with Al alone, in other stacks: +40 mV for each 10¹⁴/cm² (Suarez-Segovia et al., IEEE Electron Device Letters), and +0.12 V for 0.56 nm of its oxide (Zheng et al., IEEE Transactions on Electron Devices, 2022). Measured with Dy alone, in other stacks: about −0.25 V from a 1 nm cap, of which an unknown share reached the interface (Van Elshocht et al., Journal of Vacuum Science and Technology B 27, 209, 2009).", "limits": "There is no silicon channel, gate metal or fixed charge, and the layer was put at the interface by hand. The potentials have no explicit long-range electrostatics. PET-MAD's energies favour large dipoles more than r²SCAN's do, so it probably exaggerates differences between layers. The slab's free faces can set its gap. The melt's height is fixed by an assumed volume for each oxide, which the added thickness mostly repeats.", "note": "This is one small glass. Its step scatters from glass to glass by 0.6 to 1.2 V, depending on the layer, so only the mean of many is a prediction. A state's shares are as our DFT code divides it among the atoms, and another division would give other shares.", "caution": "Some of these results are doubtful; see the notes after them.", "zero_of_the_shifts": "The blank only adds HfO₂ to HfO₂, which should shift nothing, yet its vacuum step lies 0.26 ± 0.05 V from that of the stack with no layer, for an unknown cause. So the zero of these shifts is unsure by about that much, and those from the blank were mostly more negative than the measured ones.", "threshold_shift_of_all_cells_V": {"mean": -0.287, "standard_error": 0.082, "cells": 128, "mean_from_the_stack_with_no_layer": -0.023}, "r2SCAN": {"vacuum_step_hafnia_less_silica_eV": -1.284, "slab_gap_eV": 3.769, "highest_filled_state_shares": {"O": 0.94, "Si": 0.01, "Hf": 0.02, "Dy": 0.02, "Al": 0.0}, "lowest_empty_state_shares": {"O": 0.4, "Si": 0.0, "Hf": 0.6, "Dy": 0.0, "Al": 0.0}, "threshold_shift_V": 0.308, "largest_force_left_eV_per_angstrom": 0.698, "dopants": {"Al": {"effective_coordination_number": 5.3, "oxygen_bond_angstrom": 1.865, "share_of_its_oxygens_on_Si": 0.22, "share_of_its_oxygens_on_Hf": 0.67}, "Dy": {"effective_coordination_number": 5.0, "oxygen_bond_angstrom": 2.273, "share_of_its_oxygens_on_Si": 0.48, "share_of_its_oxygens_on_Hf": 0.6}}, "Si_O_Si_bridges": 42, "oxygens_on_one_Si": 12, "O_O_bonds": 0}, "structure_from_the_learned_potentials": {"cell_angstrom": [10.5, 10.5, 29.0], "elements": "O O O O O O Si O Si Si Si O O O O O Si Si Si O O O O O O Si Si Si O O O Si O O O O Si O O O O Si O O O O Si Si O O Si Si O O Si O O O O O Si Si Si Si O O O Si O O O Si O O Hf O O Hf O Hf O O O Hf O Hf O O O O Hf O Hf Hf Hf Hf O O O O O O Hf O O O Hf O Hf O O O O Hf O O Hf Hf O O O Hf O O Hf O Hf O O O Hf Hf O O O Hf Hf O O O O Hf O O O Dy O O O Dy Al O Dy O Dy Dy O O Dy O O Al O O", "tags": "10111001101101000101001001100010000101111001000010001111001111100101010121112212222122111221211121121122211112112222121221122112211122122111222111111111111111111111", "positions_angstrom": [[8.135, 2.623, 9.805], [5.072, 6.774, 6.416], [4.583, 7.04, 9.817], [7.925, 4.429, 11.527], [0.778, 6.837, 9.844], [7.881, 7.636, 6.078], [1.552, 8.604, 6.421], [5.879, 9.046, 10.58], [4.295, 5.457, 9.643], [4.148, 9.952, 6.254], [6.873, 10.196, 11.097], [3.347, 4.966, 10.909], [2.979, 3.093, 6.323], [4.03, 2.563, 12.072], [3.766, 5.393, 8.146], [9.77, 1.144, 8.51], [4.413, 2.364, 6.554], [4.035, 9.578, 14.022], [8.202, 1.289, 8.914], [5.692, 4.629, 9.841], [1.189, 4.68, 7.905], [5.832, 3.13, 6.246], [10.135, 0.532, 12.215], [2.469, 7.542, 7.286], [9.342, 5.638, 5.357], [0.774, 8.32, 10.645], [4.338, 1.021, 11.687], [9.357, 4.074, 5.804], [6.7, 7.83, 8.27], [0.802, 9.751, 7.285], [9.751, 4.757, 9.599], [0.252, 5.694, 8.766], [4.373, 0.968, 5.706], [9.897, 6.681, 7.765], [2.63, 5.498, 5.822], [6.949, 6.685, 10.758], [3.447, 0.871, 8.708], [10.164, 3.112, 11.571], [0.621, 9.663, 9.744], [5.472, 10.06, 14.638], [5.488, 4.871, 12.378], [7.42, 2.819, 6.526], [1.883, 1.278, 8.524], [3.024, 4.579, 13.438], [0.444, 3.66, 5.716], [4.423, 2.023, 8.143], [1.805, 4.212, 6.448], [0.62, 0.262, 8.524], [3.775, 7.973, 13.949], [3.784, 10.035, 7.846], [9.432, 7.019, 6.225], [6.34, 7.835, 6.693], [3.696, 10.465, 12.719], [10.084, 8.394, 11.821], [6.077, 7.672, 9.79], [2.142, 8.248, 11.453], [8.34, 2.939, 5.118], [7.462, 1.465, 7.46], [0.119, 8.112, 16.304], [3.707, 0.668, 10.264], [4.002, 4.152, 12.245], [6.559, 5.15, 11.15], [10.419, 6.654, 15.539], [3.541, 6.37, 6.871], [8.438, 3.956, 7.202], [7.694, 0.038, 9.747], [2.795, 9.296, 5.548], [9.069, 3.703, 10.596], [5.598, 9.187, 6.128], [7.816, 9.697, 12.287], [0.24, 7.899, 5.682], [9.424, 9.673, 12.642], [7.87, 3.088, 21.864], [1.056, 10.231, 17.874], [2.707, 6.508, 19.716], [1.055, 3.046, 17.912], [7.87, 10.089, 21.864], [4.031, 1.334, 22.361], [3.057, 10.064, 15.308], [1.366, 6.583, 23.456], [7.914, 1.336, 23.821], [10.398, 6.585, 22.062], [10.397, 3.085, 22.064], [2.515, 3.047, 19.625], [2.661, 4.834, 23.832], [1.366, 3.083, 23.456], [1.369, 4.856, 19.816], [3.777, 10.314, 18.121], [5.997, 10.423, 19.319], [7.913, 4.836, 23.819], [6.621, 3.083, 23.451], [9.365, 6.593, 18.345], [9.284, 4.834, 22.348], [7.71, 3.284, 19.733], [10.447, 4.774, 18.439], [7.842, 9.936, 19.776], [0.22, 1.334, 23.877], [10.327, 4.016, 14.25], [9.579, 1.114, 16.405], [5.474, 1.333, 23.882], [1.173, 1.385, 19.863], [1.335, 8.487, 19.892], [1.367, 10.083, 23.457], [0.219, 4.835, 23.878], [2.62, 6.587, 21.875], [3.814, 4.731, 20.155], [10.042, 2.245, 13.356], [9.011, 3.272, 18.174], [2.349, 10.251, 19.676], [10.396, 10.083, 22.065], [3.814, 2.768, 18.095], [8.767, 1.365, 20.027], [5.144, 10.084, 22.069], [6.62, 6.582, 23.45], [2.661, 1.337, 23.833], [5.473, 8.332, 23.882], [5.084, 4.457, 17.861], [9.284, 1.334, 22.349], [0.048, 5.227, 16.467], [2.619, 3.088, 21.873], [7.871, 6.588, 21.863], [7.966, 6.534, 19.775], [1.647, 6.831, 18.012], [2.661, 8.336, 23.83], [4.033, 8.333, 22.359], [9.083, 9.919, 18.262], [5.055, 8.596, 18.66], [5.473, 4.833, 23.881], [7.913, 8.335, 23.818], [6.094, 2.658, 18.936], [0.018, 8.352, 18.398], [10.162, 1.395, 18.291], [0.219, 8.332, 23.878], [5.144, 3.084, 22.069], [5.779, 0.888, 16.855], [6.621, 10.082, 23.451], [9.284, 8.334, 22.348], [6.681, 5.092, 19.311], [3.783, 1.337, 20.212], [3.815, 8.383, 20.223], [5.145, 6.583, 22.067], [4.031, 4.833, 22.36], [2.619, 10.09, 21.874], [9.14, 4.823, 20.243], [9.394, 9.756, 14.291], [3.196, 6.969, 16.317], [6.485, 4.44, 16.535], [1.16, 1.777, 14.535], [3.525, 4.9, 16.441], [2.456, 6.722, 12.806], [4.979, 1.309, 18.564], [4.326, 6.587, 18.38], [0.712, 10.346, 15.557], [8.193, 2.283, 14.259], [1.703, 3.842, 15.305], [7.577, 0.544, 15.332], [1.374, 6.522, 14.735], [6.886, 8.082, 19.141], [8.395, 4.402, 15.366], [4.847, 8.484, 16.7], [8.981, 6.442, 14.89], [4.57, 10.225, 16.329], [5.956, 0.91, 11.635], [9.125, 8.321, 20.28]]}, "structure_after_r2SCAN": {"cell_angstrom": [10.5, 10.5, 29.0], "elements": "O O O O O O Si O Si Si Si O O O O O Si Si Si O O O O O O Si Si Si O O O Si O O O O Si O O O O Si O O O O Si Si O O Si Si O O Si O O O O O Si Si Si Si O O O Si O O O Si O O Hf O O Hf O Hf O O O Hf O Hf O O O O Hf O Hf Hf Hf Hf O O O O O O Hf O O O Hf O Hf O O O O Hf O O Hf Hf O O O Hf O O Hf O Hf O O O Hf Hf O O O Hf Hf O O O O Hf O O O Dy O O O Dy Al O Dy O Dy Dy O O Dy O O Al O O", "tags": "10111001101101000101001001100010000101111001000010001111001111100101010121112212222122111221211121121122211112112222121221122112211122122111222111111111111111111111", "positions_angstrom": [[8.16, 2.59, 9.835], [5.072, 6.774, 6.416], [4.74, 6.968, 9.916], [8.102, 4.34, 11.566], [0.818, 6.845, 9.801], [7.881, 7.636, 6.078], [1.552, 8.604, 6.421], [6.175, 8.889, 10.813], [4.448, 5.393, 9.588], [4.148, 9.952, 6.254], [7.059, 10.218, 11.092], [3.513, 4.874, 10.84], [2.979, 3.093, 6.323], [4.162, 2.51, 11.998], [3.766, 5.393, 8.146], [9.77, 1.144, 8.51], [4.413, 2.364, 6.554], [4.472, 9.508, 13.83], [8.202, 1.289, 8.914], [5.862, 4.58, 9.719], [1.189, 4.68, 7.905], [5.832, 3.13, 6.246], [10.766, 0.19, 12.807], [2.469, 7.542, 7.286], [9.342, 5.638, 5.357], [0.772, 8.306, 10.626], [4.453, 0.98, 11.608], [9.357, 4.074, 5.804], [6.7, 7.83, 8.27], [0.802, 9.751, 7.285], [9.827, 4.705, 9.628], [0.252, 5.694, 8.766], [4.373, 0.968, 5.706], [9.897, 6.681, 7.765], [2.63, 5.498, 5.822], [7.203, 6.555, 10.624], [3.447, 0.871, 8.708], [10.32, 2.827, 11.446], [0.607, 9.68, 9.752], [5.868, 10.158, 14.339], [5.671, 4.822, 12.25], [7.42, 2.819, 6.526], [1.883, 1.278, 8.524], [3.321, 4.577, 13.39], [0.444, 3.66, 5.716], [4.423, 2.023, 8.143], [1.805, 4.212, 6.448], [0.62, 0.262, 8.524], [4.418, 7.906, 13.634], [3.784, 10.035, 7.846], [9.432, 7.019, 6.225], [6.34, 7.835, 6.693], [3.886, 10.387, 12.623], [10.02, 8.346, 11.716], [6.246, 7.611, 9.837], [2.121, 8.293, 11.46], [8.34, 2.939, 5.118], [7.462, 1.465, 7.46], [0.666, 8.144, 16.086], [3.743, 0.606, 10.234], [4.202, 4.086, 12.175], [6.766, 5.046, 11.048], [11.062, 6.688, 15.319], [3.541, 6.37, 6.871], [8.438, 3.956, 7.202], [7.697, -0.03, 9.632], [2.795, 9.296, 5.548], [9.199, 3.595, 10.61], [5.598, 9.187, 6.128], [8.165, 10.138, 12.252], [0.24, 7.899, 5.682], [9.632, 9.544, 12.776], [8.612, 3.123, 21.54], [1.694, 10.268, 17.601], [3.437, 6.588, 19.386], [1.68, 3.03, 17.603], [8.611, 10.124, 21.541], [4.773, 1.369, 22.038], [3.526, 9.815, 15.173], [2.108, 6.618, 23.133], [8.655, 1.371, 23.498], [11.14, 6.62, 21.739], [11.139, 3.12, 21.741], [3.182, 3.069, 19.333], [3.402, 4.869, 23.509], [2.108, 3.118, 23.133], [2.103, 4.94, 19.408], [4.414, 10.303, 17.849], [6.692, 10.449, 18.967], [8.655, 4.871, 23.496], [7.362, 3.118, 23.127], [10.108, 6.603, 18.066], [10.025, 4.869, 22.025], [8.386, 3.312, 19.38], [11.106, 4.768, 18.134], [8.527, 9.967, 19.457], [0.962, 1.369, 23.554], [10.944, 3.935, 14.243], [10.22, 1.12, 16.037], [6.216, 1.368, 23.559], [1.866, 1.423, 19.58], [2.001, 8.549, 19.693], [2.108, 10.118, 23.134], [0.961, 4.87, 23.555], [3.362, 6.622, 21.552], [4.537, 4.748, 19.826], [10.619, 2.243, 13.35], [9.584, 3.385, 17.708], [3.02, 10.274, 19.402], [11.138, 10.118, 21.742], [4.43, 2.763, 17.794], [9.47, 1.418, 19.649], [5.886, 10.119, 21.746], [7.362, 6.618, 23.127], [3.403, 1.372, 23.51], [6.215, 8.368, 23.558], [5.677, 4.507, 17.646], [10.025, 1.369, 22.026], [1.043, 5.374, 16.276], [3.36, 3.123, 21.55], [8.613, 6.623, 21.54], [8.685, 6.562, 19.462], [2.5, 7.184, 17.703], [3.403, 8.371, 23.507], [4.775, 8.368, 22.036], [9.725, 9.947, 17.924], [5.766, 8.607, 18.338], [6.215, 4.868, 23.558], [8.654, 8.37, 23.495], [6.745, 2.677, 18.654], [0.72, 8.413, 18.136], [10.845, 1.354, 17.914], [0.961, 8.368, 23.555], [5.886, 3.119, 21.746], [6.29, 0.924, 16.547], [7.362, 10.118, 23.128], [10.026, 8.369, 22.025], [7.401, 5.122, 19.025], [4.496, 1.365, 19.904], [4.538, 8.417, 19.916], [5.887, 6.618, 21.744], [4.773, 4.868, 22.037], [3.36, 10.125, 21.551], [9.862, 4.815, 19.923], [9.379, 9.366, 14.368], [3.867, 7.02, 15.97], [7.027, 4.478, 16.294], [1.86, 1.745, 14.404], [4.129, 4.94, 16.267], [3.008, 6.752, 12.518], [5.622, 1.332, 18.275], [5.076, 6.611, 18.096], [1.168, 10.229, 15.111], [8.734, 2.307, 14.133], [2.37, 3.698, 15.299], [7.977, 0.517, 15.066], [1.906, 6.822, 14.359], [7.587, 8.107, 18.872], [8.962, 4.284, 15.355], [5.547, 8.511, 16.388], [9.594, 6.292, 14.852], [5.079, 10.222, 16.087], [6.059, 0.909, 11.489], [9.838, 8.365, 19.955]]}, "notes_on_the_results": {"known_limit": "Where our DFT code holds a lanthanide's 4f shell in the core, it uses pslibrary's PAW files with an added f projector. That projector was set by agreement with VASP, so a repeat in VASP isn't wholly independent. "}, "run_times": ["melt and quench of 2 cells with the learned potential PET-MAD, 64 runs (164 atoms): 2,226 to 5,604 s each on 4 vCPUs (AMD EPYC, Intel Xeon).", "r²SCAN relaxation in our DFT code, 128 runs (164 atoms): 126 to 999 s each on 16 vCPUs (AMD EPYC, Intel Xeon).", "HSE06 single point in our DFT code, 4 runs (164 atoms): 630 to 1,630 s each on 16 vCPUs (AMD EPYC, Intel Xeon)."]}